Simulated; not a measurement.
{"formula": "CaMg3Ni8", "space_group": "R3m", "property": "orbital make-up of the electronic states", "method": {"name": "r²SCAN, with Löwdin's projections of the states", "program": "our DFT code", "known_error": "In our tests on 61 crystals, our DFT code and VASP agreed within 0.05 eV on a centre and 1 point on a share nine times in ten, but another choice of orbitals often changes a share by 10 to 60% of itself, and typically moves a centre by 0.1 eV, or by 0.3 for an early metal's d and 0.7 for a metal's p."}, "notes": ["Our DFT code projects the states on free atoms' orbitals, made orthogonal by Löwdin's method, and our own script averages over energy, so counts and shares are approximate.", "A shell's centre is the mean energy of the middle 80% of its filled states, over all its element's atoms, and its marks are the means around their 10% and 90% points. Its count includes its share of the bonds, so a formally empty shell has one too.", "Energies are from the Fermi level, and states are counted down to −12 eV. A shell may have gaps between its marks, so its centre is a mean and needn't be a level. Weight in a distant band can pull a mark far out, and the centre too.", "Densities of states are of both spins, and are converged to about 5%, except beside narrow peaks and in dips. Those at the Fermi level are averaged over about 0.1 eV, so beside a steep edge they take in its tail.", "The rest of the states lies in shells that aren't named, such as most elements' outer s, or in no orbital, as between the atoms. Most metals' empty p shells aren't projected on, so their neighbours' counts and shares take in part of that weight.", "The empty d shell of Ca is projected on for the shares, and not for the counts.", "The d shell of Ca is wide enough to take in part of the neighbours' states, so its weight at the Fermi level can be too high."], "caution": "The crystal's structure or ground state is in some doubt; see the notes after the results.", "structure": {"cell": {"a": 4.837, "c": 23.794}, "sites": [["Ca", "3a", 0, 0, 0], ["Mg", "3a", 0, 0, 0.1274], ["Mg", "3a", 0, 0, 0.499], ["Mg", "3a", 0, 0, 0.6204], ["Ni", "3a", 0, 0, 0.3118], ["Ni", "3a", 0, 0, 0.8124], ["Ni", "9b", 0.1657, 0.8343, 0.398], ["Ni", "9b", 0.1685, 0.8315, 0.8936]], "relaxed_in": "r²SCAN", "starting_structure": "a calculated one, made by putting other elements into a structure from the Materials Project or the Crystallography Open Database and relaxing it with the learned potential PET-OMat"}, "values": {"filled_shells": {"Ni 3d": {"electrons_per_atom": 9.0, "centre_eV": -1.85, "lower_mark_eV": -3.3, "upper_mark_eV": -0.6}}, "states_at_the_fermi_level_per_eV_per_atom": 0.76, "mean_states_per_eV_per_atom_in_ranges_from_the_fermi_level": {"−1.5 to 0 eV": 1.75, "−0.3 to 0 eV": 0.84, "0 to 0.3 eV": 0.73, "0 to 1.5 eV": 0.51}, "shares_at_the_fermi_level_percent": {"Ni 3d": 78, "Ca 3d": 3, "the rest": 19}, "states_at_the_fermi_level_per_eV_per_atom_of_its_element": {"Ca 3d": 0.29, "Ni 3d": 0.89}}, "ground_state": {"method": "r²SCAN", "program": "our DFT code", "energy_above_hull_meV_per_atom": 11, "magnetic_order": "ferromagnetic", "kind_of_order_is_decided_in_this_method": false}, "notes_on_the_results": {"notes": ["Within 1.5 eV of the Fermi level the density of states, per eV and atom and averaged over about 0.1 eV, is highest (2.87) at −1.10 eV. Within 1.5 eV of the Fermi level it is lowest (0.39) at +1.10 eV.", "The remaining notes are on the crystal's structure and ground state.", "The magnetic order is undecided, since the lowest states are too close to rank with confidence. DFT often gives a metal weak moments that the real one lacks, so this one's may not be real."]}, "run_times": {"this_property": ["Our DFT code, r²SCAN single point with density of states, 2 runs (12 atoms, 9×9×9 k-mesh, 16×16×16 k-mesh for the density of states, spin-polarised): 2.6 to 2.9 min each on 16 vCPUs (AMD EPYC).", "Of these, the runs added for the analysis of the shells (methods run: r²SCAN) used 42 vCPU-minutes.", "Of these, the runs added for the analysis of the Fermi level (methods run: r²SCAN) used 46 vCPU-minutes.", "A calculation may also rest on runs that weren't added for it."]}}